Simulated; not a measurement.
{"formula": "Sr2BiGaO6", "space_group": "P2_1/c", "property": "orbital make-up of the electronic states", "method": {"name": "r²SCAN, with Löwdin's projections of the states", "program": "our DFT code", "known_error": "In our tests on 61 crystals, our DFT code and VASP agreed within 0.05 eV on a centre and 1 point on a share nine times in ten, but another choice of orbitals often changes a share by 10 to 60% of itself, and typically moves a centre by 0.1 eV, or by 0.3 for an early metal's d and 0.7 for a metal's p."}, "notes": ["Our DFT code projects the states on free atoms' orbitals, made orthogonal by Löwdin's method, and our own script averages over energy, so counts and shares are approximate.", "A shell's centre is the mean energy of the middle 80% of its filled states, over all its element's atoms, and its marks are the means around their 10% and 90% points. Its count includes its share of the bonds, so a formally empty shell has one too.", "What a shell has below the lowest energy that is counted, as in the 2s bands of N, O and F, is left out, so its count can be short.", "Energies are from the valence-band top, and states are counted down to −12 eV, or −17 for Bi 6s and Ga 4s. A shell may have gaps between its marks, so its centre is a mean and needn't be a level. Weight in a distant band can pull a mark far out, and the centre too.", "The shares of the highest filled and the lowest empty state are means over any states that are degenerate with them. Those within 0.3 eV can differ, since a flatter band nearby can outweigh that state.", "The rest of the states lies in shells that aren't named, such as most elements' outer s, or in no orbital, as between the atoms. Most metals' empty p shells aren't projected on, so their neighbours' counts and shares take in part of that weight.", "The empty d shell of Sr is projected on for the shares, and not for the counts.", "The d shell of Sr is wide enough to take in part of the neighbours' states, so its weight in the filled states can be too high.", "These states are calculated without spin–orbit coupling, which would split Bi 6p.", "The remaining notes are on the crystal's structure and ground state.", "The gap in r²SCAN is typically 20 to 30% too narrow, by our tests."], "values": {"filled_shells": {"Bi 6s": {"electrons_per_atom": 1.0, "centre_eV": -8.77, "lower_mark_eV": -10.2, "upper_mark_eV": -6.4}, "Bi 6p": {"electrons_per_atom": 1.1, "centre_eV": -3.92, "lower_mark_eV": -5.6, "upper_mark_eV": -1.9}, "Ga 4s": {"electrons_per_atom": 0.5, "centre_eV": -5.88, "lower_mark_eV": -11.3, "upper_mark_eV": -2.7}, "Ga 4p": {"electrons_per_atom": 0.7, "centre_eV": -3.36, "lower_mark_eV": -5.6, "upper_mark_eV": -1.8}, "O 2p": {"electrons_per_atom": 5.1, "centre_eV": -1.62, "lower_mark_eV": -4.4, "upper_mark_eV": -0.4}}, "shares_within_0.3_eV_of_the_valence_band_top_percent": {"O 2p": 96, "Sr 4d": 2, "the rest": 2}, "shares_within_0.3_eV_of_the_conduction_band_bottom_percent": {"O 2p": 57, "Bi 6s": 19, "Ga 4s": 9, "Sr 4d": 1, "Ga 4p": 1, "the rest": 13}, "shares_of_the_highest_filled_state_percent": {"O 2p": 96, "Sr 4d": 2, "the rest": 1}, "shares_of_the_lowest_empty_state_percent": {"O 2p": 60, "Bi 6s": 16, "Ga 4s": 9, "the rest": 15}}, "structure": {"cell": {"a": 5.698, "b": 5.69, "c": 9.844, "beta": 125.22}, "sites": [["Sr", "4e", 0.2564, 0.0274, 0.751], ["Bi", "2a", 0, 0, 0], ["Ga", "2d", 0.5, 0, 0.5], ["O", "4e", 0.1913, 0.0117, 0.2568], ["O", "4e", 0.2587, 0.7118, 0.0343], ["O", "4e", 0.3237, 0.2245, 0.0347]], "relaxed_in": "r²SCAN", "starting_structure": "a calculated one from the Alexandria database"}, "ground_state": {"method": "r²SCAN", "program": "our DFT code", "energy_above_hull_meV_per_atom": 16, "magnetic_order": "none"}, "run_times": {"this_property": ["Our DFT code, r²SCAN single point with density of states, 2 runs (20 atoms, 75 k-points, 700-point k-mesh for the density of states): 40 to 47 s each on 16 vCPUs (AMD EPYC).", "Of these, the runs added for the analysis of the shells (methods run: r²SCAN) used 13 vCPU-minutes.", "Of these, the runs added for the analysis of the band edges (methods run: r²SCAN) used 11 vCPU-minutes.", "A calculation may also rest on runs that weren't added for it."]}}